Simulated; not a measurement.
{"property": "capture of carriers at a defect's level", "host": "Hf₀.₅Zr₀.₅O₂ in hafnia's polar orthorhombic form, with Hf and Zr in alternate (001) planes", "formula": "HfZrO4", "space_group": "Pc", "defect": "Mg on a site of Hf next to an interstitial H", "symbol": "Mg_Hf–H_i", "level": "(-2/-3)", "series": ["Capture at the levels of Mg_Hf–H_i in Hf₀.₅Zr₀.₅O₂ in hafnia's polar orthorhombic form, with Hf and Zr in alternate (001) planes", "Capture at the (-2/-3) level of Mg_Hf in Hf₀.₅Zr₀.₅O₂ in hafnia's polar orthorhombic form, with Hf and Zr in alternate (001) planes, alone and with a neighbouring defect", "Capture at the (-2/-3) level of H_i in Hf₀.₅Zr₀.₅O₂ in hafnia's polar orthorhombic form, with Hf and Zr in alternate (001) planes, alone and with a neighbouring defect"], "method": "Every value is calculated by DFT, and not measured, in our plane-wave PAW DFT code. Each is under its method's name: the screened hybrid HSE06; DD-r²SCAN, which is r²SCAN with a share of 1/ε∞ = 0.205 of unscreened exact exchange; the middle-range hybrid HISS; or plain r²SCAN, whose gap is too narrow. The cell has 144 sites, on r²SCAN's lattice, with one mean-value k-point and smooth cutoffs centred on 510 eV (HSE06 and HISS) and 540 eV (DD-r²SCAN and r²SCAN). Each charge's start came from a search of many sites, shapes and spins in r²SCAN and HSE06, on an earlier build. HSE06 relaxed those starts. To find two states that a downhill path joins, one charge's structure is then given the other charge and relaxed. Each method relaxed both states at those spins, and followed each along the line through the minima, with closed shells kept unpolarised. Lower electronic states were searched for at both minima's structures, and not at the other points. The points take a looser SCF tolerance than the default, which moved a test's energy by under 0.2 meV. Where the carrier leaves its orbital on the defect, the difference of the two curves is extended as a straight line. Levels have Kumagai and Oba's correction (Phys. Rev. B 89, 195205), and count from that method's own band edges. The ions beyond the cell are added, as a second vibration that a point charge displaces, to the relaxation energies, Huang–Rhys factors, light, barriers and cross-sections. Cross-sections follow Alkauskas, Yan and Van de Walle (Phys. Rev. B 90, 075202), on each method's anharmonic curves. All take HSE06's electron–phonon coupling with the bands within 26 meV of the edge, uncorrected for the cell's charge, and a point charge's Sommerfeld factor at HSE06's harmonic mean mass. That analysis is by our own code. There is no spin–orbit coupling, dispersion term, vibrational entropy or narrowing of the gap by vibrations.", "lab_check": {"result": "This kind missed most of the marks that were set before it was compared with measurements. Only its levels passed. The figures are HSE06's, mostly for Si, Ge and GaN, and no gate oxide or silicon nitride was checked.", "levels": "Passed in HSE06 and DD-r²SCAN, and missed in the other two. 55 of 57 were found, and missed by 0.13 eV on average (10% of the gap), and by up to 0.67. DD-r²SCAN's missed by 0.13, HISS's by 0.18 and r²SCAN's by 0.28. Differences within a host missed by 0.14 eV, which is 90% of their mean size, though those over 0.2 eV had the right sign in 93% of pairs. The only three in oxides (Ga₂O₃ and ZnO) were all about 0.4 eV too shallow (34 to 71% of their depth). HSE06's gaps of GaN and AlN are 8% too narrow, and the other hybrids' 5 to 16% too wide. Oxides' gaps may be further off.", "relaxation_energies": "Missed. 20 were too large by 0.17 eV on average (53% of the measured mean), as an offset and not a factor, and the other hybrids' were larger still. In GaN about 0.07 eV of that comes from how the measured ones are defined. Changes within a host were good to 28%, and those over 0.1 eV had the right sign in 96% of pairs. Ten phonon energies were 37% too low, largely as they leave out the ions beyond the cell.", "light": "Missed. All 16 energies were too low, by 0.45 eV on average (17%; DD-r²SCAN's missed by 12% and HISS's by 11%) and by up to 1.3 in ZnO, though changes over 0.2 eV within a host all had the right sign. Ten widths in GaN were within 11% on average, but their order was unreliable.", "cross_sections": "Missed badly. 30 of 44 got a value. The 16 that release under three times their relaxation energy were off by a median factor of 10, and by up to 10⁵. The other 14 were off by a median factor of about 6,000, and by up to 10¹⁰ or more, nearly all too low, as were all 7 at attractive centres.", "barriers": "Missed. The cross-sections' own had a value for only 11, which missed by 0.02 eV on average, or as much as their size. Of the 16 classical barriers on the curves, 8 were under 0.1 eV, and the rest were 0.12 to 2.3 eV. So a high barrier or a small cross-section here doesn't show that the real capture is slow."}, "known_error": "A random sample, of 69 levels of 25 defects, was repeated in HSE06 in a cell about twice as large, at one k-point. In gaps over 2 eV the levels moved by 0.3% of the gap on average, the relaxation energies by 1.5% of their mean and the barriers by 5% of theirs. In narrower gaps those were 1.3%, 7% and 27%, the last mostly in a few cases. Cross-sections typically moved under twofold, but at worst by over 10⁵ (in Ge). By the later, fuller set of those repeats, about one in nine distances between the minima, and one in seven Huang–Rhys factors, moved by 10% or more. Searching 26 crossings in all coordinates changed their barriers by about 20% of their mean, and lowered 5 by over 0.1 eV. In a small cell, VASP's HSE06 repeated 172 sums of the two relaxation energies to 0.3% of their mean in the wider gaps, and to 0.5% in the narrower. In one more it ended in another electronic state, and was 55% higher. A barrier that rests on an extended curve is rough. Searching 61 defects again, with three times the random moves, found a lower state at 7 of their 183 stable charges (4%).", "definitions": "Q is the mass-weighted distance along the straight line from the higher charge's minimum (x = 0) to the lower's (x = 1). A charge's relaxation energy is its energy at the other's structure above its own minimum. Its phonon energy is from the cell's curvature along Q about that minimum, and its Huang–Rhys factor counts the phonons in its relaxation. A barrier on the curves is the least classical energy at which the two states meet, with the carrier at its band's edge. Tunnelling or a crossing off the line can make a real activation energy far lower, and a repulsive centre's field adds to it. Marcus's is (released − λ)²/4λ, for the mean relaxation energy λ, where the two are within twofold. A capture is inverted if it releases more than the final charge's relaxation energy. Light's energies are vertical ones, between the level and that band's edge. They're given where they lie in the gap and both charges keep the carrier on the defect, and don't show that it glows. A width is at half height, for a Gaussian. It takes one vibration along the line for all those in the cell, and so is narrower than they would give wherever soft and stiff ones both take part. A cross-section is for direct capture by many phonons alone, into one final structure, and is the coefficient over √(3kT/m), with the density-of-states mass. It leaves out capture through excited or hydrogen-like states, other vibrations, Auger capture and light, so a real one can be far larger. The carrier is taken to be in its band, though many oxides trap holes by themselves. A host's atom between the sites, with an empty site beside it, has sometimes just swung aside by about 1 Å, with its bonds whole. A small v is a vacancy.", "notes_with_values_in_HSE06_unless_they_name_another_method": ["In this host HSE06 traps a hole with no defect, about 0.35 eV from its band's edge. So a defect binds one only by as much as its level is deeper than that.", "Some of these results are doubtful; see the notes after them."], "band_gap_eV": {"HSE06": 5.62, "DD-r²SCAN": 6.33, "HISS": 6.49, "r²SCAN": 4.47}, "level_above_valence_band_eV": {"HSE06": 3.29, "DD-r²SCAN": 3.62, "HISS": 3.87, "r²SCAN": 2.5}, "distance_between_the_minima_u½Å": {"HSE06": 5.41, "DD-r²SCAN": 5.5, "HISS": 5.59, "r²SCAN": 5.47}, "longest_move_of_an_atom_Å": {"HSE06": 0.79, "DD-r²SCAN": 0.77, "HISS": 0.8, "r²SCAN": 0.76}, "part_of_each_relaxation_energy_from_ions_beyond_the_cell_eV": 0.29, "states": [{"charge": -2, "net_spin_μB": 1, "structure_in_HSE06": "One H lies between the sites, with 1 O at 0.99 Å. One Mg lies on a 7-fold site of Hf, with 7 O at 2.09 to 2.52 Å and 1 H at 2.24 Å. Those two atoms are 2.24 Å apart.", "relaxation_energy_eV": {"HSE06": 2.35, "DD-r²SCAN": 2.37, "HISS": 2.59, "r²SCAN": 2.06}, "phonon_energy_meV": {"HSE06": 85, "DD-r²SCAN": 84, "HISS": 85, "r²SCAN": 78}, "Huang_Rhys_factor": {"HSE06": 28.0, "DD-r²SCAN": 28.0, "HISS": 30.0, "r²SCAN": 26.0}}, {"charge": -3, "net_spin_μB": 0, "structure_in_HSE06": "One H lies between the sites, with 1 Zr at 1.97 Å, 1 Hf at 1.98 Å and 4 O at 2.16 to 2.31 Å. One Mg lies on a 7-fold site of Hf, with 7 O at 2.12 to 2.63 Å and 1 H at 2.55 Å. Those two atoms are 2.55 Å apart. Of the host's other atoms, these have drawn together: O–Zr from 3.23 to 2.39 Å.", "relaxation_is_a_rough_one_from_an_extended_curve_in": "HSE06, HISS and r²SCAN", "relaxation_energy_eV": {"HSE06": 3.05, "DD-r²SCAN": 3.15, "HISS": 3.5, "r²SCAN": 2.79}, "phonon_energy_meV": {"HSE06": 44, "DD-r²SCAN": 43, "HISS": 45, "r²SCAN": 42}, "Huang_Rhys_factor": {"HSE06": 67.0, "DD-r²SCAN": 69.0, "HISS": 75.0, "r²SCAN": 63.0}}], "electron_capture": {"reaction": "Mg_Hf–H_i(-2) + e⁻ → Mg_Hf–H_i(-3)", "centre": "repulsive", "energy_released_eV": {"HSE06": 2.33, "DD-r²SCAN": 2.71, "HISS": 2.63, "r²SCAN": 1.96}, "barrier_rests_on_an_extended_curve_in": "HSE06, DD-r²SCAN and HISS", "Marcus's_barrier_eV": {"HSE06": 0.01, "DD-r²SCAN": 0.0, "HISS": 0.01, "r²SCAN": 0.02}, "absorbed_light_that_frees_the_carrier_eV": {"HSE06": 4.68, "DD-r²SCAN": 5.09, "HISS": 5.21, "r²SCAN": 4.02}, "direct_multiphonon_cross_section_at_300_K_cm²": {"HSE06": 8.1e-22, "DD-r²SCAN": 1.5e-19, "HISS": 1.8e-23, "r²SCAN": 2.1e-23}, "its_range_among_the_hybrids_in_decades": 3.9, "in_HSE06": {"coupling_eV_per_u½Å": 0.021, "coupling_taken_at": "Mg_Hf–H_i(-3)", "Sommerfeld_factor_at_300_K": 0.0004, "coefficient_at_300_K_cm³_per_s": 7.1e-15, "cross_section_cm²": {"150 K": "under 1e-24", "450 K": 4.9e-20}, "its_activation_energy_near_300_K_eV": 0.3}}, "hole_capture": {"reaction": "Mg_Hf–H_i(-3) + h⁺ → Mg_Hf–H_i(-2)", "centre": "attractive", "energy_released_eV": {"HSE06": 3.29, "DD-r²SCAN": 3.62, "HISS": 3.87, "r²SCAN": 2.5}, "barrier_rests_on_an_extended_curve_in": "r²SCAN", "barrier_on_the_curves_eV": {"r²SCAN": 0.08}, "Marcus's_barrier_eV": {"HSE06": 0.03, "DD-r²SCAN": 0.07, "HISS": 0.06, "r²SCAN": 0.0}, "emitted_light_eV": {"HSE06": 0.94, "DD-r²SCAN": 1.24, "HISS": 1.28, "r²SCAN": 0.44}, "its_width_at_0_K_eV": {"HSE06": 0.5, "DD-r²SCAN": 0.52, "HISS": 0.54}, "doubts_on_the_cross_section": "In HSE06, DD-r²SCAN, HISS and r²SCAN the curves cross close to the minimum at which the coupling was taken, where a coupling that is linear in the move vanishes, so the cross-section may be off tenfold or more, mostly by being too small. An attractive centre often captures much faster through its hydrogen-like states.", "direct_multiphonon_cross_section_at_300_K_cm²": {"HSE06": 9.3e-17, "DD-r²SCAN": 1.7e-18, "HISS": 1.8e-18, "r²SCAN": 8.9e-15}, "its_range_among_the_hybrids_in_decades": 1.7, "in_HSE06": {"coupling_eV_per_u½Å": 0.063, "coupling_taken_at": "Mg_Hf–H_i(-3)", "Sommerfeld_factor_at_300_K": 27.0, "coefficient_at_300_K_cm³_per_s": 6.8e-10, "cross_section_cm²": {"150 K": 7.9e-17, "450 K": 1.7e-16}, "its_activation_energy_near_300_K_eV": 0.03}}, "agreement_between_methods": {"the_level_lies": {"in the gap's upper half": "HSE06, DD-r²SCAN, HISS and r²SCAN"}, "the_lower_barrier_on_the_curves_is": {"the electron's": "HSE06, DD-r²SCAN and HISS", "the hole's": "r²SCAN"}, "the_electron's_capture_is": {"not inverted": "HSE06, DD-r²SCAN, HISS and r²SCAN"}, "the_hole's_capture_is": {"inverted": "HSE06, DD-r²SCAN, HISS and r²SCAN"}, "range_of_λ_among_the_hybrids_as_percent_of_its_mean": 12}, "atoms_in_HSE06": {"orbital_that_takes_the_carrier": "By Löwdin's projections at x = 0.43 and one k-point, which can make like atoms differ, it has 22% on O1 (mostly p), 21% on H1 (mostly s), 18% on Zr2 (mostly d) and 9% on Hf1 (mostly d), and 3% on the half of the atoms that is furthest from the defect.", "bonds_and_near_distances_that_change_most_Å_from_-2_to_-3": ["O1–H1 0.990 → 2.157", "O1–Zr3 3.182 → 2.389", "Zr2–H1 2.653 → 1.972", "Hf1–H1 2.438 → 1.976", "O11–Hf1 2.282 → 2.519", "Zr3–O12 2.137 → 2.312"], "columns": "atom | place at x = 0, in Å from the defect's middle | move to x = 1, in Å | moments at x = 0 and 1, in μB | Bader charges likewise", "nearest_atoms": ["H1 | -0.21 -1.09 -0.11 | -0.21 -0.45 0.62 | 0.06 0.00 | 0.47 -0.53", "Mg1 | 0.21 1.09 0.11 | -0.07 -0.18 -0.03 | 0.01 0.00 | 1.77 1.77", "O1 | -0.74 -0.59 -0.77 | -0.34 0.23 -0.40 | 0.07 0.00 | -1.36 -1.41", "O2 | -1.30 2.00 1.24 | -0.03 -0.04 -0.02 | 0.00 0.00 | -1.41 -1.42", "O3 | 1.38 2.41 1.29 | -0.01 -0.04 -0.01 | 0.00 0.00 | -1.41 -1.40", "O4 | 0.66 0.01 1.90 | -0.02 0.00 0.07 | 0.02 0.00 | -1.40 -1.39", "O5 | 1.20 2.41 -1.29 | -0.02 -0.02 -0.01 | 0.00 0.00 | -1.43 -1.42", "O6 | 1.88 -0.05 -0.76 | -0.09 -0.04 -0.03 | 0.00 0.00 | -1.39 -1.41", "O7 | 1.12 -2.69 -1.29 | 0.00 0.00 -0.01 | 0.01 0.00 | -1.40 -1.40", "Hf1 | -2.56 -1.72 0.05 | 0.21 0.07 0.03 | 0.10 0.00 | 2.72 2.69", "O8 | -1.58 2.09 -1.36 | -0.04 0.11 -0.02 | 0.00 0.00 | -1.37 -1.35", "O9 | -1.48 -3.00 -1.27 | 0.02 -0.02 0.01 | 0.01 0.00 | -1.40 -1.41", "Zr1 | -0.21 -1.71 -2.62 | -0.06 0.08 0.06 | 0.02 0.00 | 2.72 2.72", "Zr2 | -0.25 -1.71 2.47 | 0.00 -0.01 -0.01 | 0.39 0.00 | 2.43 2.64", "O10 | -1.38 -3.24 1.29 | -0.01 -0.06 0.04 | 0.05 0.00 | -1.42 -1.38", "Hf2 | 0.09 -4.03 0.01 | 0.00 0.01 -0.01 | 0.06 0.00 | 2.75 2.76", "Zr3 | -2.86 0.99 -2.54 | 0.10 -0.15 0.16 | 0.01 0.00 | 2.73 2.73", "O11 | -4.13 -2.72 -1.26 | -0.01 -0.02 -0.05 | 0.00 0.00 | -1.39 -1.39", "O12 | -3.90 2.35 -3.82 | 0.04 -0.04 0.03 | 0.00 0.00 | -1.39 -1.40"]}, "curves_in_HSE06": {"columns": "x | Q in u½Å | the cell's energy in eV above its own minimum, of Mg_Hf–H_i(-2) | of Mg_Hf–H_i(-3). Brackets mark a point that the curve leaves out, as one charge's electrons are changing their state there or before it, and a dash one that wasn't obtained.", "points": ["-0.25 | -1.34 | 2.645 | (5.445)", "-0.20 | -1.09 | 1.536 | (4.332)", "-0.13 | -0.72 | 0.544 | (3.318)", "0.00 | 0.00 | 0.000 | (2.651)", "0.14 | 0.77 | 0.234 | 2.558", "0.29 | 1.55 | 0.504 | 2.280", "0.43 | 2.32 | 0.674 | 1.715", "0.57 | 3.09 | 0.869 | 1.062", "0.71 | 3.86 | 1.164 | 0.501", "0.86 | 4.64 | 1.570 | 0.131", "1.00 | 5.41 | 2.063 | 0.000", "1.15 | 6.22 | 2.650 | 0.153", "1.29 | 7.00 | 3.331 | 0.616", "1.44 | 7.77 | (4.233) | 1.423", "1.58 | 8.53 | – | 2.634"]}, "host_crystal": {"primitive_cell_Å": ["0.0000 5.0511 0.0000", "-0.0077 0.0000 5.0781", "5.2654 0.0000 -0.0080"], "supercell_matrix": [[-2, 1, -1], [1, -2, -1], [-1, -2, 1]], "nearest_image_Å": 12.5, "means_over_directions_in_r²SCAN": {"optical_permittivity": 4.88, "static_permittivity": 23.6, "mean_longitudinal_optical_phonon_meV": 83}, "masses_of_one_band_and_valley_in_HSE06": {"electron": {"density_of_states": 1.8, "harmonic_mean": 1.8}, "hole": {"density_of_states": 2.5, "harmonic_mean": 1.7}}}, "notes_on_the_results": {"notes_with_values_in_HSE06_unless_they_name_another_method": ["Mg_Hf–H_i(-2) is never the lowest charge (a negative U), by at least 1.15 eV: -1 and -3 are equal at 4.44 eV from the valence band's edge.", "At the other charge's structure Mg_Hf–H_i(-3) has a lower electronic state than the one whose values are given: by 0.13 eV in DD-r²SCAN (net spin 0 μB).", "In the search for starts this pair at -3 lay above its separated parts at every Fermi level, so there it isn't bound, and would last only while they can't move.", "In HSE06, DD-r²SCAN, HISS and r²SCAN an atom moves by over 0.6 Å, so one straight vibration describes the change only roughly.", "In DD-r²SCAN the carrier moves to other atoms on the way to the valence band, and the curves follow it. Its first orbital might give a lower barrier.", "In DD-r²SCAN the curves leave out one or more points at or between the minima, from where the energy or slope breaks from their trend, so barriers beyond that are less sure."]}, "run_times": ["HSE06 relaxation and search for lower electronic states in our DFT code, 3 runs (145 atoms): 28 to 48 s each on one H100.", "HSE06 in our DFT code: both charges' relaxations, the points of both curves, and the searches for lower electronic states (145 atoms): 243 s on one H100.", "HSE06 relaxation of the perfect supercell, and band edges in the primitive cell, in our DFT code (144 atoms): 24 s on one H200.", "HSE06 electron–phonon couplings with the band edges in our DFT code (145 atoms): 62 s on one H100.", "DD-r²SCAN in our DFT code: both charges' relaxations, the points of both curves, and the searches for lower electronic states (145 atoms): 294 s on one H100.", "DD-r²SCAN relaxation of the perfect supercell, and band edges in the primitive cell, in our DFT code (144 atoms): 24 s on one H200.", "HISS in our DFT code: both charges' relaxations, the points of both curves, and the searches for lower electronic states (145 atoms): 345 s on one H100.", "HISS relaxation of the perfect supercell, and band edges in the primitive cell, in our DFT code (144 atoms): 34 s on one H200.", "r²SCAN in our DFT code: both charges' relaxations, the points of both curves, and the searches for lower electronic states (145 atoms): 1,170 s on 32 vCPUs (AMD EPYC 9755).", "r²SCAN relaxation of the perfect supercell, and band edges in the primitive cell, in our DFT code (144 atoms): 17 s on 32 vCPUs (AMD EPYC)."]}